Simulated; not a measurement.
{"formula": "ZrNb2Rh5", "space_group": "Pbam", "property": "orbital make-up of the electronic states", "method": {"name": "r²SCAN, with Löwdin's projections of the states", "program": "our DFT code", "known_error": "In our tests on 61 crystals, our DFT code and VASP agreed within 0.05 eV on a centre and 1 point on a share nine times in ten, but another choice of orbitals often changes a share by 10 to 60% of itself, and typically moves a centre by 0.1 eV, or by 0.3 for an early metal's d and 0.7 for a metal's p."}, "notes": ["Our DFT code projects the states on free atoms' orbitals, made orthogonal by Löwdin's method, and our own script averages over energy, so counts and shares are approximate.", "A shell's centre is the mean energy of the middle 80% of its filled states, over all its element's atoms, and its marks are the means around their 10% and 90% points. Its count includes its share of the bonds, so a formally empty shell has one too.", "Energies are from the Fermi level, and states are counted down to −12 eV, or −17 for Zr 4d and Nb 4d. A shell may have gaps between its marks, so its centre is a mean and needn't be a level. Weight in a distant band can pull a mark far out, and the centre too.", "Densities of states are of both spins, and are converged to about 5%, except beside narrow peaks and in dips. Those at the Fermi level are averaged over about 0.1 eV, so beside a steep edge they take in its tail.", "The rest of the states lies in shells that aren't named, such as most elements' outer s, or in no orbital, as between the atoms. Most metals' empty p shells aren't projected on, so their neighbours' counts and shares take in part of that weight."], "structure": {"cell": {"a": 5.587, "b": 11.143, "c": 4.04}, "sites": [["Zr", "2a", 0, 0, 0], ["Nb", "4h", 0.1807, 0.354, 0.5], ["Rh", "2c", 0, 0.5, 0], ["Rh", "4g", 0.0474, 0.7508, 0], ["Rh", "4h", 0.2182, 0.1184, 0.5]], "relaxed_in": "r²SCAN", "starting_structure": "a calculated one from the Alexandria database"}, "values": {"filled_shells": {"Zr 4d": {"electrons_per_atom": 2.9, "centre_eV": -2.97, "lower_mark_eV": -5.1, "upper_mark_eV": -0.5}, "Nb 4d": {"electrons_per_atom": 4.0, "centre_eV": -3.26, "lower_mark_eV": -5.3, "upper_mark_eV": -0.7}, "Rh 4d": {"electrons_per_atom": 8.2, "centre_eV": -3.18, "lower_mark_eV": -5.0, "upper_mark_eV": -1.3}}, "states_at_the_fermi_level_per_eV_per_atom": 0.7, "mean_states_per_eV_per_atom_in_ranges_from_the_fermi_level": {"−1.5 to 0 eV": 0.72, "−0.3 to 0 eV": 0.66, "0 to 0.3 eV": 0.76, "0 to 1.5 eV": 1.05}, "shares_at_the_fermi_level_percent": {"Rh 4d": 42, "Nb 4d": 30, "Zr 4d": 16, "the rest": 12}, "states_at_the_fermi_level_per_eV_per_atom_of_its_element": {"Zr 4d": 0.87, "Nb 4d": 0.85, "Rh 4d": 0.47}}, "ground_state": {"method": "r²SCAN", "program": "our DFT code", "energy_above_hull_meV_per_atom": 86, "magnetic_order": "none"}, "notes_on_the_results": {"notes": ["Within 1.5 eV of the Fermi level the density of states, per eV and atom and averaged over about 0.1 eV, is highest (1.33) at +1.20 eV. Within 1.5 eV of the Fermi level it is lowest (0.44) at −0.45 eV."]}, "run_times": {"this_property": ["Our DFT code, r²SCAN single point with density of states (16 atoms, 252 k-points, 1,152-point k-mesh for the density of states): 1.9 min on 16 vCPUs (Intel Xeon)."]}}